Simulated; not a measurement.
{"formula": "BaInGaF6", "space_group": "P3m1", "property": "point defect", "of": {"defect": "Sn on In's site"}, "method": {"name": "HSE06 supercell at one k-point, with the atoms held where r²SCAN left them after a search in PBEsol, and corrected for its size", "program": "VASP 6.6.1, with our DFT code for the band gap and the permittivities, and pydefect 0.10.1 for the correction"}, "notes": ["Charges from +1 to −3 were calculated, in a supercell of 54 atoms whose images lie 9.9 Å apart. There, at one mean-value k-point, away from Γ, VASP relaxed 20 defect structures with PBEsol, and then, with r²SCAN, the best at each charge that the defect held. A relaxation stops, often at its first step in the second functional, once it is predicted to gain under 4 meV more in the first or 8 meV in the second, and that gain is counted. One that runs out of steps may have up to 50 meV left. The size correction (after Kumagai and Oba) uses a static permittivity of 19 to 29 by axis.", "Only the nearest neighbours are listed, so longer bonds may be left out.", "The remaining notes are on the crystal's structure and ground state.", "The gap of a halide in r²SCAN is typically 25 to 35% too narrow, by our tests."], "caution": "Some of these results are doubtful; see the notes after them.", "structure": {"cell": {"a": 5.736, "c": 4.709}, "sites": [["Ba", "1a", 0, 0, 0], ["In", "1b", "1/3", "2/3", 0.4682], ["Ga", "1c", "2/3", "1/3", 0.6732], ["F", "3d", 0.5093, 0.4907, 0.9032], ["F", "3d", 0.8302, 0.1698, 0.4653]], "relaxed_in": "r²SCAN", "starting_structure": "a calculated one from the Alexandria database"}, "values": {"host_band_gap_eV": 4.81, "stable_charges": null, "transition_levels": [{"charges": "+1/-1", "above_valence_band_eV": 3.03, "below_conduction_band_eV": 1.78}, {"charges": "-1/-3", "above_valence_band_eV": null, "below_conduction_band_eV": null}]}, "ground_state": {"method": "r²SCAN", "program": "our DFT code", "energy_above_hull_meV_per_atom": 43, "magnetic_order": "none"}, "notes_on_the_results": {"notes": ["VASP then ran HSE06 on five of the defect's structures and on the perfect cell, with the atoms held. Those are the states that were stable in r²SCAN or might become so, and the hybrid hasn't tested any other charge. The valence-band top is the perfect cell's highest level, moved by r²SCAN's step from its k-point to the true top, and the gap of 4.8 eV is HSE06's by our DFT code.", "The study in r²SCAN has these doubts. At a charge of −3, but for the move of the conduction-band bottom to HSE06's, electrons are bound hardly more deeply than in the perfect crystal, if at all, and may lie on the host. So that charge isn't counted. Whether a charge more negative than −1 is stable isn't known, since that turns on an energy that this method can't give. The hybrid ran only on its structures, so a level beside a charge of −3 isn't settled here either.", "As the Fermi level rises through the gap, the defect's charge seems to go from +1 to −1, then −3. (+1/−1) lies 3.03 eV above the valence-band top and 1.78 eV below the conduction-band bottom. It takes more than one electron at once (negative U), and there the charge 0 lies 0.52 eV higher. (−1/−3) isn't settled, and came out 3.58 eV above the valence-band top and 1.23 eV below the conduction-band bottom. It takes more than one electron at once (negative U), and there the charge −2 lies 0.32 eV higher.", "Counting from the valence-band top, the study from r²SCAN's energies, in the same gap, has (+1/−1) at 3.00 eV; (−1/−3) at 3.53 eV. Not all of that study's levels are settled.", "At a charge of +1, it has 9 F at 2.28 to 2.79 Å, where In had 12 F at 2.69 to 3.18 Å (of which 3 F are now 3.42 Å away), and lies 0.3 Å off the site. At a charge of −1, it has 6 F at 2.17 to 3.07 Å, where In had 12 F at 2.69 to 3.18 Å (of which 6 F are now 2.94 to 3.79 Å away), and lies 0.8 Å off the site, and 2 F atoms have moved 0.8 to 1.1 Å off their sites. At a charge of −3, it has 5 F at 2.17 to 2.78 Å, where In had 12 F at 2.69 to 3.18 Å (of which 7 F are now 3.21 to 3.94 Å away), and lies 0.7 Å off the site, and 3 F atoms have moved 1.0 to 1.3 Å off their sites.", "At a charge of −3 at least one starting structure didn't settle, or rearranged the whole cell, and is left out.", "HSE06 often makes so wide a gap too narrow, by a few tenths of an eV or, in the widest, by over 2 eV, so levels may lie further from one edge or both than is given, and one just inside the true gap may be missed."], "on_the_method": {"known_error": "Twenty donors' levels were 0.13 eV from measured ones on average, but the eight deeper than 0.1 eV were 0.3 off and the worst 1.2."}}, "run_times": {"this_property": ["Our DFT code, r²SCAN single point (9 atoms, 80 k-points): 8 s on 4 vCPUs (Intel Xeon).", "Our DFT code, HSE06 single point (9 atoms, 48 k-points): 15 s on 16 vCPUs (Intel Xeon).", "Our DFT code, r²SCAN single point with band energies (9 atoms, 150 k-points, bands at 4 k-points): 9 s on 4 vCPUs (Intel Xeon).", "Our DFT code, r²SCAN DFPT Γ-point phonons, permittivity and Born charges with their ground state (9 atoms, 80 k-points, further k-points of its own for the field's response): 34 s on 16 vCPUs (Intel Xeon).", "pydefect, finite-size charge corrections, 25 runs: 2 to 3 s each on 4 vCPUs, summing to 51 s.", "Its runs, timed or not, include those on the perfect crystal, and the semilocal search for the defect's structures."]}}